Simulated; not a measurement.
{"formula": "Li4WO5", "space_group": "P-1", "property": "point defect", "of": {"defect": "Nb on W's site"}, "method": {"name": "DD-RSH-CAM supercell at one k-point, with the atoms held where r²SCAN left them after a search in PBEsol, and corrected for its size", "program": "VASP 6.6.1, with our DFT code for the band gap and the permittivities, and pydefect 0.10.1 for the correction", "known_error": "Four deep acceptors' levels were 0.4 to 1.2 eV deeper than measured."}, "notes": ["Charges from +3 to −1 were calculated, in a supercell of 100 atoms whose images lie 10.1 Å apart. There, at one mean-value k-point, away from Γ, VASP relaxed 17 defect structures with PBEsol, and then, with r²SCAN, the best at each charge that the defect held. A relaxation stops, often at its first step in the second functional, once it is predicted to gain under 4 meV more in the first or 8 meV in the second, and that gain is counted. One that runs out of steps may have up to 50 meV left. The size correction (after Kumagai and Oba) uses a static permittivity of 15 to 23 by axis.", "VASP then ran DD-RSH-CAM on five of the defect's structures and on the perfect cell, with the atoms held. Those are the states that were stable in r²SCAN or might become so, with any other spin that lay lowest in PBEsol but that neither of the two could hold, and the hybrid hasn't tested any other charge. The valence-band top is the perfect cell's highest level, moved by r²SCAN's step from its k-point to the true top, and the gap of 6.6 eV is DD-RSH-CAM's by our DFT code. These values leave out spin–orbit coupling, which narrows the ground state's gap by 0.07 eV. DD-RSH-CAM's share of exact exchange falls from 100% at short range to 27% at long range, which is the inverse of the crystal's electronic permittivity, and is half way between at 0.3 Å. Where a band edge is made of d levels whose shell isn't full, DD-RSH-CAM's gap can be far too wide: by 1 to 3 eV in the monoxides from MnO to NiO (Liu et al., 2020, J. Phys.: Condens. Matter 32, 015502). In our tests it is 0.7 eV too wide in TiO₂, whose shell is empty, and in LiCoO₂, whose cobalt has no moment, it is 6.5 eV where HSE06 gives 4.2.", "Where Nb has a partly filled d or f shell, its levels are less sure, since its structures and spins come from semilocal functionals, and a hybrid too can misplace such a shell.", "Only the nearest neighbours are listed, so longer bonds may be left out.", "The remaining notes are on the crystal's structure and ground state.", "In a wide-gap oxide of Ti, V, Nb, Ta, Mo or W, the gap in r²SCAN is typically 0 to 15% below the measured edge of absorption, by our tests."], "caution": "Some of these results are doubtful; see the notes after them.", "structure": {"cell": {"a": 5.059, "b": 5.094, "c": 7.703, "alpha": 108.5, "beta": 101.8, "gamma": 101.29}, "sites": [["Li", "1a", 0, 0, 0], ["Li", "1f", 0.5, 0, 0.5], ["Li", "2i", 0.0703, 0.1929, 0.6977], ["Li", "2i", 0.1945, 0.3846, 0.3893], ["Li", "2i", 0.2788, 0.5965, 0.0982], ["W", "2i", 0.3917, 0.7795, 0.7821], ["O", "2i", 0.0737, 0.6094, 0.8451], ["O", "2i", 0.1663, 0.8118, 0.5722], ["O", "2i", 0.2779, 0.0107, 0.249], ["O", "2i", 0.3684, 0.1752, 0.9583], ["O", "2i", 0.4494, 0.4313, 0.664]], "relaxed_in": "r²SCAN", "starting_structure": "a calculated one from the Open Quantum Materials Database"}, "values": {"host_band_gap_eV": 6.64, "stable_charges": null, "transition_levels": [{"charges": "+2/0", "above_valence_band_eV": null, "below_conduction_band_eV": null}, {"charges": "0/-1", "above_valence_band_eV": 2.36, "below_conduction_band_eV": 4.28}]}, "ground_state": {"method": "r²SCAN", "program": "our DFT code", "energy_above_hull_meV_per_atom": 0, "magnetic_order": "none"}, "notes_on_the_results": {"notes": ["The study in r²SCAN has these doubts. The closed shell at a charge of +1 came out unstable beside a stable open one, from whose structure it wasn't started. So a lower form or spin of it may have been missed, and its energy and levels aren't settled. By this method a hole also traps itself in the perfect crystal, by 0.96 eV, so no more than the rest of its depth binds it to the defect. The hybrid ran only on its structures, so a level beside a charge of +1 isn't settled here either.", "As the Fermi level rises through the gap, the defect's charge seems to go from +2 to 0, then −1. (+2/0) isn't settled, and came out 1.79 eV above the valence-band top and 4.85 eV below the conduction-band bottom. It takes more than one electron at once (negative U), and there the charge +1 lies 0.26 eV higher. (0/−1) lies 2.36 eV above the valence-band top and 4.28 eV below the conduction-band bottom.", "Counting from the valence-band top, the study from r²SCAN's energies, in HSE06's gap of 5.1 eV, has (+2/0) unsettled at 0.43 eV; (0/−1) at 1.45 eV. That puts (0/−1) 3.61 eV below HSE06's conduction-band bottom. That study's energy at a charge of 0 isn't plain r²SCAN's, whose self-interaction tends to spread a carrier. The trapped hole's energy is taken from its orbital, as calculated in the same structure without that carrier. Not all of that study's levels are settled.", "At a charge of −1, it has 6 O at 1.92 to 2.18 Å, where W had 6 O at 1.83 to 2.08 Å. At a charge of 0, with one unpaired electron and 76% of the atoms' spin on one O, it has 6 O at 1.88 to 2.18 Å, where W had 6 O at 1.83 to 2.08 Å. At a charge of +2, with one unpaired electron and 84% of the atoms' spin on two O, it has 5 O at 1.89 to 2.11 Å, where W had 6 O at 1.83 to 2.08 Å (of which 1 O is now 2.38 Å away), and lies 0.5 Å off the site, and one O atom has moved 1.8 Å off its site, and two O have formed a bond of 1.34 Å.", "At a charge of +2, DD-RSH-CAM leaves a force of 1.7 eV/Å, net of any in the perfect cell, on an atom, so that state might gain up to some tenths of an eV by relaxing. With self-interaction taken out, the study in r²SCAN traps a hole 1.45 eV from the valence-band top, at a charge of 0. Methods can differ by half an eV or more on such a carrier, even on one structure.", "The remaining notes are on the crystal's structure and ground state.", "Learned potentials relaxed some other structures of this formula and put them higher, and DFT didn't calculate them, so one may still be lower."]}, "run_times": {"this_property": ["Our DFT code, r²SCAN DFPT permittivity and Born charges with their ground state (20 atoms, 72 k-points, further k-points of its own for the field's response): 15 s on 16 vCPUs (AMD EPYC).", "Our DFT code, RPA@r²SCAN dielectric matrix at one q-point with its ground state (20 atoms, 4 k-points, 738 empty bands, 150 eV screening cutoff): 26 s on 16 vCPUs (Intel Xeon).", "Our DFT code, DD-RSH-CAM single point (20 atoms, 40 k-points): 74 s on 16 vCPUs (Intel Xeon).", "Our DFT code, DD-RSH-CAM's screened stand-in single point with band energies (20 atoms, 40 k-points, bands at 7 k-points): 90 s on 16 vCPUs (AMD EPYC).", "Our DFT code, r²SCAN single point (20 atoms, 72 k-points): 14 s on 4 vCPUs (AMD EPYC).", "Our DFT code, HSE06 single point with band energies (20 atoms, 40 k-points, bands at 7 k-points): 95 s on 16 vCPUs (AMD EPYC).", "Our DFT code, r²SCAN single point with band energies (20 atoms, 120 k-points, bands at 4 k-points): 5 s on 16 vCPUs (AMD EPYC).", "Our DFT code, r²SCAN DFPT Γ-point phonons, permittivity and Born charges with their ground state (20 atoms, 72 k-points, further k-points of its own for the field's response): 46 s on 16 vCPUs (AMD EPYC).", "pydefect, finite-size charge corrections, 30 runs: 2 to 4 s each on 4 vCPUs, summing to 66 s.", "Its runs, timed or not, include those on the perfect crystal, and the semilocal search for the defect's structures."]}}